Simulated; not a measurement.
{"formula": "SrBi2O4", "space_group": "C2/m", "property": "barrier to an ion's migration", "of": {"ion": "Sr", "charge": 2, "mechanism": "vacancy", "path": "the easiest"}, "method": {"name": "r²SCAN+rVV10 in a supercell, on paths from nudged elastic bands in the learned potential PET-MAD", "program": "The DFT code, with UPET 0.3.1 and ASE 3.30 for the paths", "known_error": "For doubly charged ions in crystals without moments we have compared only four barriers with measurements, which plain r²SCAN missed by 0.1 to 0.3 eV, three of them too low."}, "notes": ["The barrier is the least energy, above the lowest form of one isolated vacancy, at which the hops that were found join into an endless path. The energy to make the vacancy, its binding to other defects, and zero-point motion are left out.", "The supercell has 84 atoms and repeats every 12.0 Å, with the crystal's lattice held. The vacancy is made by removing Sr²⁺, against a uniform background charge, so no polaron goes with it.", "The potential's own values and the size corrections come from structures that the learned potential PET-MAD relaxed and DFT didn't. The potential was trained on r²SCAN, and has no notion of charge.", "Each energy has its own size correction, for the strain between the defect and its periodic copies, which the potential finds in a cell of 252 atoms. By a sum over point charges, the charge's interaction with its copies makes the barrier too high by about 0.5 eV divided by the static permittivity, which wasn't calculated.", "Fixed settings of the search for hops, unless a run says otherwise: BFGS relaxes the defect's forms to 0.015 eV/Å or for 150 steps, whichever comes first. A band starts with 5 to 9 images between its ends, and has springs of 1 eV/Å² and the improved tangent. FIRE moves it to 0.3 eV/Å or for 25 steps, and then, with its top image climbing and looser limits for the others, to 0.04 eV/Å or for 80 steps. A band that passes a resting place is split there. A top image that hasn't settled is then moved on its own, by BFGS. A hop is given up if its ends relax to other places, if over 0.12 eV/Å is left on its top image, or if an atom jumps over 2.2 Å between images. In a larger cell BFGS relaxes each form and saddle to 0.01 eV/Å or for 110 steps, with a saddle kept from moving along its band. Any band still running 120 minutes into the search is stopped, and so is any relaxation at 180 minutes.", "Fixed settings of DFT's correction of a hop: it takes up to 10 quasi-Newton steps, which start from the potential's force constants and move no atom over 0.2 Å. They end once the next is predicted to change the energy by under 0.02 eV, or 0.06 after the last that is allowed, and that change is added. A saddle whose first forces reach 0.15 eV/Å (rms) is also tested by a step off it, if any step is left.", "The values leave out spin–orbit coupling.", "The remaining notes are on the crystal's structure and ground state.", "Without spin–orbit coupling, a wide gap in r²SCAN+rVV10 of an oxide of Bi is typically within about 10% of the measured edge of absorption.", "With spin–orbit coupling a gap in r²SCAN+rVV10 is usually too narrow, so it needn't be nearer the real one than the gap without."], "caution": "Some of these results are doubtful; see the notes after them.", "structure": {"cell": {"a": 19.22, "b": 4.328, "c": 5.991, "beta": 93.55}, "sites": [["Sr", "4i", 0.2349, 0, 0.2605], ["Bi", "4i", 0.101, 0, 0.8121], ["Bi", "4i", 0.4248, 0, 0.7258], ["O", "4i", 0.0914, 0, 0.1713], ["O", "4i", 0.2056, 0, 0.8501], ["O", "4i", 0.3267, 0, 0.5764], ["O", "4i", 0.4057, 0, 0.0739]], "relaxed_in": "r²SCAN+rVV10", "starting_structure": "a calculated one from the Materials Project"}, "values": {"barrier_eV": 0.83, "path_crosses_the_crystal": "along b", "hops_calculated_in_DFT": [{"between": "two Sr sites", "length_Å": 3.61, "saddle_above_the_lowest_form_eV": 0.83}, {"between": "two Sr sites", "length_Å": 3.87, "saddle_above_the_lowest_form_eV": 1.21}], "neighbours_of_the_moving_ion": {"at_the_limiting_saddle": "4 O at 2.38 to 2.48 Å", "nearest_other_atom_there": "O at 3.55 Å", "nearest_O_there_had_they_not_moved": "1.86 to 2.56 Å", "nearest_O_when_it_is_on_its_lattice_site": "7 at 2.49 to 2.78 Å"}, "size_correction_in_the_barrier_eV": -0.17, "by_the_learned_potential_alone": {"barrier_eV": 0.82, "energies_along_the_limiting_hop_without_size_correction_eV": [0.0, 0.15, 0.61, 0.99, 0.63, 0.16, 0.0], "limiting_hop_bows_by_Å": 0.1}}, "ground_state": {"method": "r²SCAN+rVV10", "program": "dft", "energy_above_hull_meV_per_atom": 0, "magnetic_order": "none"}, "notes_on_the_results": {"notes": ["On the potential's vacancy and saddle, r²SCAN+rVV10 found forces of 0.08 eV/Å (rms). Relaxing them in r²SCAN+rVV10 moved atoms by up to 0.12 Å. That took 1 step for the vacancy and 1 step for the saddle.", "By the potential alone, on structures that it relaxed and with its size corrections, joining hops into one network in the bc plane takes 0.09 eV more than its own easiest path.", "No barrier is given for all three directions, since Sr's sites don't join up in all three directions by hops of up to 6.3 Å, the longest that the search follows.", "To the potential this lattice is squeezed, with a mean pressure of 1.3 GPa, which can shift its own values.", "In the supercell the potential has 0.99 eV for the saddle that limits its own easiest path, and on the same structures, with no atom moved, a second potential, PET-OMat, has 0.83 eV.", "The search follows a limited number of forms and hops, and can miss a lower path. Of 3 candidate hops, 2 were followed to a saddle."]}, "run_times": {"this_property": ["The learned potential PET-MAD, relaxations and nudged elastic bands for a vacancy's hops (83 atoms, at least 2 paths, minima and saddles relaxed again with 251 atoms): 4.6 min on 16 vCPUs (AMD EPYC).", "The learned potential PET-MAD, finite-difference Hessian to precondition DFT's steps, 3 runs (83 atoms): 65 to 69 s each on 4 vCPUs (AMD EPYC), summing to 3.4 min.", "r²SCAN+rVV10 single point, 7 runs (83 atoms, 1 k-point, charged cell): 10 to 14 s each on 16 vCPUs (AMD EPYC), summing to 84 s.", "Together these used 1.8 vCPU-hours."]}}